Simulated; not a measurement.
{"formula": "Cd12Ge17B8O58", "space_group": "P-4", "property": "relaxed structure and ground state", "method": {"name": "AM05", "program": "VASP 6.6.1", "in_general": "The crystal is relaxed with density functional theory in VASP, a plane-wave PAW code, using AM05, a GGA functional, with spin. DFT starts from a learned potential's guess (PET-MAD or PET-OMat) where that lies near the starting structure, and from the starting structure too where the guess goes far. A few collinear magnetic orders are tried wherever a moment survives, and the relaxation keeps the starting symmetry unless such an order lowers it. All this is at 0 K, for perfectly ordered crystals, without zero-point energy, spin–orbit coupling, a Hubbard U or long-range dispersion forces. VASP gives the energies, forces and stresses, and our own optimiser moves the atoms and the cell, with the stress corrected for the finite cutoff."}, "structure": {"cell": {"a": 14.978, "c": 4.724}, "sites": [["Cd", "4h", 0.0118, 0.3218, 0.4866], ["Cd", "4h", 0.1064, 0.8536, 0.489], ["Cd", "4h", 0.2436, 0.6397, 0.4993], ["Ge", "1a", 0, 0, 0], ["Ge", "4h", 0.1043, 0.5142, 0.9995], ["Ge", "4h", 0.1922, 0.2847, -0.001], ["Ge", "4h", 0.2169, 0.4234, 0.4967], ["Ge", "4h", 0.3553, 0.4632, 0.9904], ["B", "4h", 0.028, 0.1845, 0.9612], ["B", "4h", 0.1182, 0.7084, 0.975], ["O", "2g", 0, 0.5, 0.1761], ["O", "4h", 0.0235, 0.0952, 0.7988], ["O", "4h", 0.0349, 0.1778, 0.2572], ["O", "4h", 0.0508, 0.7679, 0.8488], ["O", "4h", 0.1011, 0.6191, 0.8315], ["O", "4h", 0.1067, 0.2283, 0.815], ["O", "4h", 0.1135, 0.4326, 0.7318], ["O", "4h", 0.1204, 0.7077, 0.2752], ["O", "4h", 0.142, 0.3499, 0.2663], ["O", "4h", 0.186, 0.5212, 0.268], ["O", "4h", 0.2055, 0.7376, 0.8387], ["O", "4h", 0.258, 0.3289, 0.7235], ["O", "4h", 0.2817, 0.5043, 0.7246], ["O", "4h", 0.3115, 0.3936, 0.2566], ["O", "4h", 0.3995, 0.5581, 0.1652]], "relaxed_in": "AM05", "starting_structure": "a measured one from the Crystallography Open Database", "before_relaxation": {"space_group": "P-4", "cell": {"a": 14.928, "c": 4.697}, "sites": [["Cd", "4h", 0.0108, 0.3253, 0.4838], ["Cd", "4h", 0.1064, 0.8537, 0.4898], ["Cd", "4h", 0.2461, 0.6383, 0.4972], ["Ge", "1a", 0, 0, 0], ["Ge", "4h", 0.1045, 0.5136, 0.9999], ["Ge", "4h", 0.192, 0.2827, 0.0009], ["Ge", "4h", 0.2168, 0.4223, 0.4981], ["Ge", "4h", 0.3553, 0.4624, 0.9927], ["B", "4h", 0.0276, 0.1849, 0.9626], ["B", "4h", 0.118, 0.7074, 0.9736], ["O", "2g", 0, 0.5, 0.1767], ["O", "4h", 0.0213, 0.0948, 0.7983], ["O", "4h", 0.0342, 0.1784, 0.2575], ["O", "4h", 0.0495, 0.7655, 0.8474], ["O", "4h", 0.1024, 0.6172, 0.8295], ["O", "4h", 0.1074, 0.2267, 0.8151], ["O", "4h", 0.1132, 0.4326, 0.7297], ["O", "4h", 0.1213, 0.706, 0.2741], ["O", "4h", 0.1432, 0.3491, 0.2665], ["O", "4h", 0.1862, 0.5193, 0.2697], ["O", "4h", 0.2052, 0.7373, 0.8346], ["O", "4h", 0.257, 0.3288, 0.7271], ["O", "4h", 0.2814, 0.5031, 0.7265], ["O", "4h", 0.3128, 0.394, 0.2634], ["O", "4h", 0.3988, 0.5584, 0.1622]]}}, "values": {"volume_Å3_per_atom": 11.16, "density_g_per_cm3": 5.64, "band_gap_eV": 2.15, "least_direct_gap_eV": 2.32, "magnetic_order": "none"}, "measured": ["The calculation began from the structure of COD 4326212 (Xu et al., Inorganic Chemistry, 2011, doi:10.1021/ic2008254)."], "notes_on_the_results": {"notes": ["Relaxed Cd₁₂Ge₁₇B₈O₅₈: space group P-4, 95 atoms in the primitive cell, 11.16 Å³ per atom, 5.64 g/cm³", "Neighbours: Cd1 and Cd3 have 7 O at 2.25 to 2.67 Å [more O from 3.07 Å]. Cd2 has 8 O at 2.29 to 2.82 Å. Ge1, Ge2, Ge3 and Ge5 have 4 O at 1.75 to 1.78 Å [GeO₄ tetrahedron, angles 103 to 124°]. Ge4 has 6 O at 1.87 to 1.91 Å [GeO₆ octahedron, angles 84 to 96°]. B1 and B2 have 4 O at 1.41 to 1.54 Å. O1 and O15 have 2 Ge at 1.77 to 1.78 Å (124 to 127° apart). O2, O5 and O6 have 1 B at 1.52 to 1.54 Å, 1 Ge at 1.75 to 1.76 Å (B–O–Ge 116 to 125°) and 2 Cd at 2.30 to 2.67 Å. O3 and O8 have 1 B at 1.41 to 1.42 Å and 3 Cd at 2.26 to 2.44 Å. O4 has 2 B at 1.47 and 1.48 Å (134° apart) and 2 Cd at 2.29 and 2.37 Å. O7, O13 and O14 have 2 Ge at 1.76 to 1.91 Å (120 to 125° apart) and 1 Cd at 2.36 to 2.63 Å. O9, O10 and O12 have 2 Ge at 1.76 to 1.91 Å (118 to 123° apart) and 1 Cd at 2.25 to 2.26 Å. O11 has 1 B at 1.52 Å, 1 Ge at 1.76 Å (B–O–Ge 124°) and 2 Cd at 2.25 and 2.82 Å. The shortest Cd–B distance is 3.01 Å, Ge–Ge 3.15 Å, Cd–Cd 3.17 Å and Cd–Ge 3.26 Å.", "Elemental O couldn't be calculated in AM05, so there is no formation energy.", "Magnetism: no moments survive from a start with parallel spins.", "Band gap (AM05): 2.15 eV, indirect, from R to Γ. The least direct gap is 2.32 eV, at Γ."]}, "run_times": {"this_calculation": ["The learned potential PET-MAD, first guess at the structure, which DFT may not use (95 atoms): 30 s on 4 vCPUs (Intel Xeon).", "VASP, AM05 single point, 2 runs (95 atoms): 39 min (20 k-points) and 3.3 h (4 k-points, spin-polarised, light settings) on 32 vCPUs (AMD EPYC).", "The learned potential PET-OMat, finite-difference Hessian to precondition DFT's relaxation (95 atoms): 33 s on 4 vCPUs (Intel Xeon).", "VASP, AM05 relaxation (95 atoms, 4 k-points, 5 steps): 48 min on 32 vCPUs (AMD EPYC).", "VASP, AM05 single point with band energies (95 atoms, 12 k-points, bands at 140 k-points): 5.9 h on 32 vCPUs (AMD EPYC).", "Together these used 341 vCPU-hours."]}}